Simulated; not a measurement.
{"formula": "C30H36N2O2", "space_group": "P-1", "property": "band gap", "method": {"name": "HSE06, without phonons or spin–orbit coupling, but for the values that name the coupling", "program": "dft", "known_error": ""}, "notes": ["Coordinates of k are in the reciprocal axes of the conventional cell."], "structure": {"cell": {"a": 5.247, "b": 6.583, "c": 16.885, "alpha": 87.02, "beta": 82.76, "gamma": 89.08}, "sites": [["C", "2i", 0.025, 0.0914, 0.2619], ["C", "2i", 0.0315, 0.8209, 0.0462], ["C", "2i", 0.0496, 0.2755, 0.2179], ["C", "2i", 0.0816, 0.6343, 0.096], ["C", "2i", 0.1307, 0.6694, 0.8336], ["C", "2i", 0.1725, 0.159, 0.9995], ["C", "2i", 0.1728, 0.0439, 0.7442], ["C", "2i", 0.2029, 0.9811, 0.0448], ["C", "2i", 0.1867, 0.2443, 0.6967], ["C", "2i", 0.2741, 0.4081, 0.4132], ["C", "2i", 0.2714, 0.2062, 0.4613], ["C", "2i", 0.3316, 0.8013, 0.8399], ["C", "2i", 0.3506, 0.986, 0.7963], ["C", "2i", 0.4557, 0.3305, 0.6742], ["C", "2i", 0.4572, 0.5308, 0.6245], ["H", "2i", 0.0774, 0.1653, 0.4881], ["H", "2i", 0.0667, 0.3568, 0.7302], ["H", "2i", 0.098, 0.2268, 0.6421], ["H", "2i", 0.1645, 0.0522, 0.3026], ["H", "2i", 0.1477, 0.4001, 0.3666], ["H", "2i", 0.2065, 0.3754, 0.2236], ["H", "2i", 0.1931, 0.5284, 0.4517], ["H", "2i", 0.2997, 0.435, 0.8938], ["H", "2i", 0.3067, 0.282, 1.0011], ["H", "2i", 0.3599, 0.9638, 0.0804], ["H", "2i", 0.3463, 0.0834, 0.4234], ["H", "2i", 0.3925, 0.2111, 0.5094], ["H", "2i", 0.3339, 0.5186, 0.5771], ["H", "2i", 0.372, 0.6516, 0.662], ["H", "2i", 0.424, 0.7818, 0.3595], ["H", "2i", 0.4534, 0.6465, 0.272], ["H", "2i", 0.4733, 0.7565, 0.879], ["H", "2i", 0.5074, 0.0863, 0.8031], ["O", "2i", 0.3002, 0.5929, 0.1125], ["N", "2i", 0.1261, 0.4832, 0.8789]], "relaxed_in": "r²SCAN+rVV10", "starting_structure": "a measured one from the Crystallography Open Database"}, "values": {"band_gap_eV": 3.31, "gap_type": "indirect", "valence_top_at": "zone-boundary point k = (0, 0, 0.5)", "conduction_bottom_at": "zone-boundary point k = (0.5, 0, 0.5)", "least_direct_gap_eV": 3.44, "least_direct_gap_at": "zone-boundary point k = (0.5, 0, 0)", "band_gap_with_spin_orbit_eV": 3.31}, "ground_state": {"method": "r²SCAN+rVV10", "program": "dft", "energy_above_hull_meV_per_atom": 109, "band_gap_eV": 2.6, "magnetic_order": "none"}, "notes_on_the_results": {"notes": ["Spin–orbit coupling doesn't change the gap in r²SCAN on this structure, and so is taken not to change HSE06's."]}, "run_times": {"this_property": ["HSE06 single point with band energies (70 atoms, 24 k-points, bands at 4 k-points): 43 s on 32 vCPUs (Intel Xeon).", "r²SCAN single point, 2 runs (70 atoms): 10 s (70 k-points) and 17 s (24 k-points) on 16 vCPUs.", "r²SCAN single point with band energies, 2 runs (70 atoms, 24 k-points): 12 s (bands at 51 k-points) and 18 s (bands at 82 k-points) on 16 vCPUs (AMD EPYC).", "r²SCAN+SOC single point with band energies (70 atoms, 24 k-points, with a search for the band edges over many further k-points): 17 s on 16 vCPUs (AMD EPYC).", "Together these used 43 vCPU-minutes.", "Of these, the runs added for a study of the band edges with spin–orbit coupling (methods run: r²SCAN, r²SCAN+SOC) used 20 vCPU-minutes.", "A calculation may also rest on runs that weren't added for it."]}}